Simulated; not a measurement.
{"formula": "C10H22Cl4Cu2N2", "space_group": "P2_1/c", "property": "point defect", "of": {"defect": "H vacancy", "site": ["H", "4e", 0.1256, 0.1564, 0.3899]}, "method": {"name": "r²SCAN+rVV10 supercell at one k-point, searched from several starting structures in PBEsol, corrected for its size, and set against HSE06's band edges", "program": "VASP 6.6.1, with our DFT code for the band edges and the permittivity, and pydefect 0.10.1 for the correction"}, "notes": ["The remaining notes are on the crystal's structure and ground state.", "r²SCAN binds monovalent Cu in halides too weakly against divalent Cu and the metal, by 0.3 to 0.5 eV for each Cu atom in our tests against measurement. So it makes the real CuCl, CuBr and CuI unstable, and halides with less Cu too stable.", "r²SCAN+rVV10 puts Cu's and Ag's filled d levels too high, so such a compound's gap is typically 0.6 to 1.1 eV too narrow, and can close."], "caution": "Some of these results are doubtful; see the notes after them.", "values": {"stable_charges": null, "transition_levels": null, "formation_energy_with_fermi_level_at_valence_band_top_eV": null, "formation_energy_with_fermi_level_in_mid_gap_eV": null}, "structure": {"cell": {"a": 8.453, "b": 15.594, "c": 5.835, "beta": 99.29}, "sites": [["N", "4e", 0.1655, 0.1334, 0.2425], ["H", "4e", 0.0245, 0.024, 0.254], ["H", "4e", 0.093, 0.1591, 0.0999], ["H", "4e", 0.1256, 0.1564, 0.3899], ["H", "4e", 0.1682, 0.0175, 0.0641], ["H", "4e", 0.2394, 0.0131, 0.5956], ["H", "4e", 0.249, 0.573, 0.9037], ["H", "4e", 0.3328, 0.2324, 0.2552], ["H", "4e", 0.3619, 0.146, 0.0688], ["H", "4e", 0.4219, 0.1394, 0.6011], ["H", "4e", 0.4322, 0.6446, 0.0819], ["H", "4e", 0.4648, 0.0045, 0.2361], ["Cu", "4e", 0.1879, 0.7334, 0.7388], ["C", "4e", 0.1481, 0.0382, 0.2359], ["C", "4e", 0.2668, 0.504, 0.9239], ["C", "4e", 0.3331, 0.1628, 0.2392], ["C", "4e", 0.4389, 0.0226, 0.4089], ["C", "4e", 0.4486, 0.1202, 0.4304], ["Cl", "4e", 0.0473, 0.168, 0.7154], ["Cl", "4e", 0.2851, 0.6588, 0.4607]], "relaxed_in": "r²SCAN+rVV10", "starting_structure": "a measured one from the Crystallography Open Database"}, "ground_state": {"method": "r²SCAN+rVV10", "program": "our DFT code", "energy_above_hull_meV_per_atom": 69, "magnetic_order": "none"}, "notes_on_the_results": {"notes": ["By its imaginary polar vibration the perfect crystal would distort at 0 K, and these numbers are for the undistorted form.", "Charges from +3 to −1 were calculated, in a supercell of 160 atoms whose images lie 9.5 Å apart. There, at one mean-value k-point, away from Γ, VASP relaxed ten defect structures with PBEsol, and then, with r²SCAN+rVV10, the best at each charge that the defect held. A relaxation stops, often at its first step in the second functional, once it is predicted to gain under 4 meV more in the first or 8 meV in the second, and that gain is counted. One that runs out of steps may have up to 50 meV left. The size correction (after Kumagai and Oba) uses a static permittivity taken as 4.2 to 4.8 by axis. In our DFT code's perturbation theory with r²SCAN a polar vibration is imaginary, at 37i cm⁻¹, so the crystal has no static permittivity of its own, and that vibration is taken as real and very soft. Of two sites it is on the one that is lowest at a charge of +1, by 0.17 eV in PBEsol. Its other charges were started only there, and on another site its levels may differ. Of the eleven sites that H has, only three were calculated.", "The band edges are HSE06's, by our DFT code, 4.5 eV apart. Aligned by the mean electrostatic potential, HSE06's valence-band top lies 1.02 eV below r²SCAN+rVV10's, and its conduction-band bottom 0.40 eV above r²SCAN+rVV10's, whose gap is 3.11 eV with the supercell's settings. Unless it is said below, a deep level stays put while those edges move, so its depth changes by that edge's shift.", "The defect's levels aren't settled, since at a charge of +2 a run didn't finish or didn't settle.", "The study goes on without counting those runs of the defect, so none of the numbers below is settled. That leaves no calculated state at a charge of +2, though one there may be stable. It may lie far lower, so any formation energy below may be far too high, and any charge beyond those that were calculated is a guess. As the Fermi level rises through the gap, the defect's charge goes from 0 to −1. (0/−1) lies 1.43 eV above the valence-band top and 3.10 eV below the conduction-band bottom: its hole traps itself on a single Cu (one with 3 Cl neighbours). That comes from the closed shell's own orbital, counted from the band edge, which avoids the self-interaction that spreads such a carrier. This level moves with that edge, so HSE06's shift is no part of its depth.", "At a charge of −1, its nearest N (at first 1.04 Å away) moves by under 0.05 Å on average. At a charge of 0 the defect has the trapped hole. 73% of its orbital is on one Cu, with 9% on one Cl nearby. The Cu's 3 bonds to Cl, of 2.22 to 2.27 Å, shorten by between 0.02 and 0.09 Å. Farther out, one Cu at 2.68 Å moves most, by 0.62 Å outwards.", "Formation energy, not settled: 0.46 eV with the Fermi level in mid-gap (1.30 eV at the valence-band top and −1.80 eV at the conduction-band bottom), with a chemical potential, counted from the element at 0 K, of −0.32 eV for H, in equilibrium with elemental C and solid CH₄ from the Materials Project. By these energies the crystal can't form from Cl₂, H₂ and N₂ at 1000 K and 1 bar (−1.20 eV for Cl, −0.71 eV for H and −1.03 eV for N), so, of the growths that its competing phases allow, the one that needs the least of those gases is taken, whether or not it is the best. Where the energy is below zero, the defect would form until it had moved the Fermi level. These energies put the crystal 69 meV per atom above its competing phases of other formulas, so it is taken as level with them, which narrows the chemical potentials' range or fixes them.", "At a charge of 0 the defect can capture an electron from the conduction-band bottom, which frees 3.10 eV. Its luminescence isn't settled, since its levels aren't, so these numbers are only for information. The atoms then move, by 6.5 amu^½ Å in mass-weighted distance, and give 0.45 eV to phonons, so the emission peaks at 2.65 eV. Of that relaxation, 0.17 eV is the correction for the cell's size, mostly for the ions' polarisation beyond it. The motion and its forces are only those within the cell. By the forces that set off that motion, the phonons' mean energy is 57 meV, and so the Huang–Rhys factor is 7.8. That makes the band 0.38 eV wide at half its height in the cold, and 0.42 eV at 300 K. The two states' parabolas cross 3.9 eV up, which is the classical barrier to capture without light. Any error in HSE06's gap passes into these energies.", "At a charge of +2 at least one starting structure didn't settle, or rearranged the whole cell, and is left out. It didn't settle on every site, so a lower one may have been missed."], "on_the_method": {"known_error": "This sort of defect wasn't checked systematically, but donors' levels deeper than 0.1 eV were 0.4 eV from measured ones on average, and anion vacancies' 0.6 eV; formation energies were 0.5 eV off for Schottky and Frenkel pairs, nearly all in halides, and a like calculation of neutral oxygen vacancies was 0.8 eV off."}}, "run_times": {"this_property": ["Our DFT code, r²SCAN single point, 2 runs (80 atoms): 10 s (12 k-points) and 22 s (56 k-points) on 16 vCPUs (AMD EPYC).", "Our DFT code, r²SCAN single point with band energies, 3 runs (80 atoms): from 14 s (12 k-points, bands at 10 k-points) to 30 s (12 k-points, bands at 46 k-points) on 16 vCPUs, summing to 73 s.", "Our DFT code, HSE06 single point with band energies (80 atoms, 8 k-points, bands at 1 k-point): 2.7 min on 32 vCPUs (Intel Xeon).", "Our DFT code, r²SCAN DFPT Γ-point phonons, permittivity and Born charges with their ground state (80 atoms, 12 k-points, further k-points of its own for the field's response): 5.0 min on 16 vCPUs (Intel Xeon).", "pydefect, finite-size charge corrections, 16 runs: 2 to 12 s each on 4 vCPUs, summing to 71 s.", "Its runs, timed or not, include those on the perfect crystal, and any on an element, but not those behind its hull of competing phases."]}}